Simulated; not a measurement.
{"formula": "NbMn4Ga", "space_group": "F-43m", "property": "a calculation that gave no result", "of": {"calculation": "magnetocrystalline anisotropy", "settings": {"functional": "r2SCAN", "self-consistent": false}}, "method": {"name": "magnetocrystalline anisotropy, for the crystal as relaxed in r²SCAN", "program": "dft"}, "notes": ["The remaining notes are on the crystal's structure and ground state.", "r²SCAN can give a metal moments that are too large, or that the real one lacks, and can choose the wrong order."], "caution": "The crystal's structure or ground state is in some doubt; see the notes after the results.", "structure": {"cell": {"a": 6.862}, "sites": [["Nb", "4a", 0, 0, 0], ["Mn", "16e", 0.6236, 0.6236, 0.6236], ["Ga", "4c", 0.25, 0.25, 0.25]], "relaxed_in": "r²SCAN", "starting_structure": "a calculated one from the Alexandria database"}, "ground_state": {"method": "r²SCAN", "program": "dft", "energy_above_hull_meV_per_atom": 163, "magnetic_order": "antiferromagnetic"}, "notes_on_the_results": {"notes": ["The anisotropy is not settled, since the spins' response to spin–orbit coupling comes out unstable. An unstable response may be the method's fault, or the calculated collinear order may be no minimum.", "The remaining notes are on the crystal's structure and ground state.", "In its magnetic order, a distortion strains the crystal by up to 0.5% and shifts atoms by up to 0.04 Å, which is averaged out in the structure that is given."]}, "run_times": {"this_calculation": ["r²SCAN single point with force-theorem magnetic anisotropy, stopped by an error, 3 runs (12 atoms, 256 k-points, spin-polarised): 47 to 94 s each on 16 vCPUs (AMD EPYC), summing to 3.3 min."]}}